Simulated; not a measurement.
{"formula": "Cs2Mo2O5(HAsO4)2·H2O", "space_group": "P-1", "property": "refractive index and optical absorption", "method": {"name": "r²SCAN by independent particles, moved to HSE06's gap, without excitons, local fields, phonons or spin–orbit coupling", "program": "dft", "known_error": "In our tests on 54 crystals with direct gaps over 1.2 eV, it missed the refractive index measured below the gap by 3% on average, while Abbe numbers were about a quarter too high, and absorption near the edge was often only half the measured."}, "notes": ["The onsets share the error of HSE06's gap. In our tests on 35 oxides of early transition metals to which it gave over 4 eV, HSE06's gap was always wider than the measured one, mostly an edge of absorption, by 1.0 eV on average.", "Coordinates of k are in the reciprocal axes of the conventional cell.", "The remaining notes are on the crystal's structure and ground state.", "In a wide-gap oxide of Ti, V, Nb, Ta, Mo or W, the gap in r²SCAN is typically 0 to 15% below the measured edge of absorption, by our tests."], "values": {"refractive_index_at_long_wavelengths": 1.78, "electronic_permittivity": 3.15, "refractive_index_at_589_nm": 1.81, "refractive_index_at_589_nm_by_polarisation": {"at 7° from b": 1.75, "at 41° from c": 1.82, "at 29° from a": 1.86}, "birefringence_at_long_wavelengths": 0.099, "birefringence_at_589_nm": 0.109, "abbe_number": 32, "onset_of_direct_absorption_at_1_per_μm_eV": 5.01, "onset_above_band_gap_eV": 0.01, "onset_of_direct_absorption_at_10_per_μm_eV": 5.06, "direct_absorption_at_589_nm_per_μm": 0, "efficiency_of_an_ideal_solar_cell_0.5_μm_thick_by_direct_absorption_percent": 0.0}, "structure": {"cell": {"a": 7.821, "b": 9.971, "c": 11.045, "alpha": 64.28, "beta": 70.17, "gamma": 73.46}, "sites": [["Cs", "2i", 0.1759, 0.1947, 0.3319], ["Cs", "2i", 0.3005, 0.8202, 0.051], ["Mo", "2i", 0.3687, 0.1891, 0.6919], ["Mo", "2i", 0.3747, 0.7402, 0.6336], ["H", "2i", 0.0117, 0.6274, 0.3889], ["H", "2i", 0.0161, 0.1949, 0.0682], ["H", "2i", 0.0329, 0.9577, 0.8165], ["H", "2i", 0.1787, 0.498, 0.0318], ["As", "2i", 0.1933, 0.4226, 0.8653], ["As", "2i", 0.2968, 0.5421, 0.4433], ["O", "2i", 0.0176, 0.6188, 0.0778], ["O", "2i", 0.0673, 0.0999, 0.1318], ["O", "2i", 0.1145, 0.6717, 0.3822], ["O", "2i", 0.1727, 0.1108, 0.7763], ["O", "2i", 0.1937, 0.5982, 0.74], ["O", "2i", 0.2031, 0.4113, 0.595], ["O", "2i", 0.2066, 0.883, 0.5715], ["O", "2i", 0.2697, 0.4212, 0.9951], ["O", "2i", 0.3565, 0.2898, 0.8176], ["O", "2i", 0.4033, 0.773, 0.7641], ["O", "2i", 0.4088, 0.6539, 0.4585], ["O", "2i", 0.4218, 0.1794, 0.5156], ["O", "2i", 0.4201, 0.4664, 0.3243], ["O", "2i", 0.4628, 0.9481, 0.24]], "relaxed_in": "r²SCAN", "starting_structure": "a calculated one from the Materials Project"}, "ground_state": {"method": "r²SCAN", "program": "dft", "energy_above_hull_meV_per_atom": 0, "magnetic_order": "none"}, "notes_on_the_results": {"notes": ["Every transition is moved up by 1.17 eV, which makes the least direct gap 5.01 eV, as in HSE06. That is also its band gap.", "The transition across r²SCAN's least direct gap, at the zone-boundary point k = (0.5, 0.5, 0.5), is weak: its Kane energy 2|p|²/m is 0.08 eV, as a mean over polarisations. Several states lie at each end, and the Kane energy is summed over those at one end. The first transition at that point whose mean Kane energy is 1 eV or more lies 0.95 eV higher. But absorption is strong just above that gap, so the transition across the least direct gap doesn't describe the edge.", "Some polarisation reaches 1 per μm at 5.01 eV, and at 5.13 eV all of them do, a spread of 0.12 eV. The first polarisation lies at 51° from a and the last at 33° from a, 78° apart.", "Up to 12 eV, the mean ε₂, smoothed by 0.1 eV, has peaks of 4.1 at 6.4 eV, 2.3 at 7.6 eV, 2.9 at 9.0 eV and 2.7 at 10.6 eV."]}, "run_times": {"this_property": ["HSE06 single point with band energies (48 atoms, 8 k-points, bands at 7 k-points): 43 s on 32 vCPUs (AMD EPYC).", "r²SCAN single point with independent-particle optics (48 atoms, 36 k-points, 334 bands, k·p interpolation between the k-points): 97 s on 16 vCPUs (AMD EPYC).", "r²SCAN single point with independent-particle optics (48 atoms, 36 k-points, 1 k-point for the optics, 105 empty bands): 50 s on 16 vCPUs (AMD EPYC).", "Together these used 62 vCPU-minutes."]}}